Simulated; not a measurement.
{"formula": "Na2FeGeF6", "space_group": "P1", "property": "band gap", "method": {"name": "HSE06, without phonons or spin–orbit coupling", "program": "dft", "known_error": "In our tests on 44 magnetic insulators of 3d metals, HSE06 missed the measured gap, mostly an edge of absorption, by 0.7 eV on average, and was usually too wide."}, "notes": ["Whether the gap is direct is judged in the zone of the magnetic cell, which is twice as large as the crystal's primitive cell and folds its bands.", "Excitations within a partly filled d shell can absorb light far below this gap.", "The remaining notes are on the crystal's structure and ground state.", "r²SCAN+U can choose the wrong magnetic order, or give one to a crystal that really has none.", "With a U, an order of the d orbitals can distort a crystal far more than it really does."], "caution": "The crystal's structure or ground state is in some doubt; see the notes after the results.", "values": {"band_gap_eV": 3.88, "gap_type": "indirect, but nearly direct", "least_direct_gap_eV": 3.89, "sizes_of_the_largest_moments_within_atomic_spheres_μB": {"Fe": 3.46}}, "structure": {"cell": {"a": 5.631, "b": 5.669, "c": 5.778, "alpha": 62.25, "beta": 61.38, "gamma": 60.63}, "sites": [["Na", "1a", 0, 0, 0], ["Na", "1a", 0.487, 0.5, 0.5069], ["Fe", "1a", 0.7041, 0.7114, 0.8671], ["Ge", "1a", 0.2052, 0.2119, 0.3556], ["F", "1a", 0.0664, 0.8553, 0.6396], ["F", "1a", 0.3336, 0.6058, 0.1452], ["F", "1a", 0.4299, 0.0784, 0.6726], ["F", "1a", 0.6112, 0.8914, 0.1451], ["F", "1a", 0.8287, 0.4404, 0.6625], ["F", "1a", 0.9169, 0.3359, 0.1578]], "relaxed_in": "r²SCAN+U (U = 2.5 eV on Fe)", "starting_structure": "a calculated one from the Alexandria database"}, "ground_state": {"method": "r²SCAN+U", "program": "dft", "energy_above_hull_meV_per_atom": 150, "band_gap_eV": 3.28, "magnetic_order": "antiferromagnetic"}, "notes_on_the_results": {"notes": ["The remaining notes are on the crystal's structure and ground state.", "The crystal's relaxation began in space group R3 with 10 atoms in the primitive cell, and didn't keep that symmetry."]}, "run_times": {"this_property": ["HSE06 single point with band energies (20 atoms, 24 k-points, bands at 5 k-points, spin-polarised): 37 s on 16 vCPUs (AMD EPYC)."]}}